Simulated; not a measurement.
{"formula": "La2Si2O7", "space_group": "P2_1/c", "property": "electric field gradients and quadrupole couplings", "method": {"name": "r²SCAN", "program": "dft", "known_error": "In our tests on 74 crystals, 83 quadrupole couplings of various elements lay typically 10% from the measured ones, and within 25% four times in five, though small ones can be far off."}, "notes": ["The gradients are for atoms at rest. Vzz is the tensor's principal value of largest size. A coupling is the size of eQVzz/h, for the isotope's tabulated quadrupole moment Q (Stone, IAEA, INDC(NDS)-0833, 2021). A site's number counts its element's sites in the structure's order.", "The remaining notes are on the crystal's structure and ground state.", "The gap in r²SCAN is typically 20 to 30% too narrow, by our tests."], "caution": "Some of these results are doubtful; see the notes after them.", "structure": {"cell": {"a": 5.444, "b": 8.795, "c": 14.23, "beta": 112.08}, "sites": [["La", "4e", 0.0202, 0.1889, 0.2673], ["La", "4e", 0.346, 0.1097, 0.5891], ["Si", "4e", 0.2944, 0.743, 0.028], ["Si", "4e", 0.4114, 0.5095, 0.6796], ["O", "4e", 0.0754, 0.6529, 0.0599], ["O", "4e", 0.2276, 0.7339, 0.9077], ["O", "4e", 0.2462, 0.5856, 0.7417], ["O", "4e", 0.2738, 0.0351, 0.7538], ["O", "4e", 0.3346, 0.1683, 0.1735], ["O", "4e", 0.3314, 0.5821, 0.5669], ["O", "4e", 0.4294, 0.1445, 0.4209]], "relaxed_in": "r²SCAN", "starting_structure": "a calculated one from the Materials Project"}, "values": {"sites": {"La1": {"Vzz_1e21_V_per_m2": -9.89, "asymmetry": 0.78, "Vzz_axis": "at 42° to its shortest bond (to O)", "isotope": "139La", "quadrupole_coupling_size_MHz": 49.3, "highest_NQR_line_MHz": 9.87}, "La2": {"Vzz_1e21_V_per_m2": -10.1, "asymmetry": 0.46, "Vzz_axis": "at 32° to its shortest bond (to O)", "isotope": "139La", "quadrupole_coupling_size_MHz": 50.4, "highest_NQR_line_MHz": 10.6}, "Si1": {"Vzz_1e21_V_per_m2": -1.3, "asymmetry": 0.94}, "Si2": {"Vzz_1e21_V_per_m2": -0.78, "asymmetry": 0.54}, "O1": {"Vzz_1e21_V_per_m2": 3.6, "asymmetry": 0.15, "isotope": "17O", "quadrupole_coupling_size_MHz": 2.23, "highest_NQR_line_MHz": 0.666}, "O2": {"Vzz_1e21_V_per_m2": 3.42, "asymmetry": 0.38, "isotope": "17O", "quadrupole_coupling_size_MHz": 2.12, "highest_NQR_line_MHz": 0.618}, "O3": {"Vzz_1e21_V_per_m2": 2.89, "asymmetry": 0.2, "isotope": "17O", "quadrupole_coupling_size_MHz": 1.79, "highest_NQR_line_MHz": 0.532}, "O4": {"Vzz_1e21_V_per_m2": 3.59, "asymmetry": 0.1, "isotope": "17O", "quadrupole_coupling_size_MHz": 2.22, "highest_NQR_line_MHz": 0.665}, "O5": {"Vzz_1e21_V_per_m2": 3.75, "asymmetry": 0.28, "isotope": "17O", "quadrupole_coupling_size_MHz": 2.32, "highest_NQR_line_MHz": 0.687}, "O6": {"Vzz_1e21_V_per_m2": 7.45, "asymmetry": 0.44, "isotope": "17O", "quadrupole_coupling_size_MHz": 4.61, "highest_NQR_line_MHz": 1.34}, "O7": {"Vzz_1e21_V_per_m2": 3.31, "asymmetry": 0.34, "isotope": "17O", "quadrupole_coupling_size_MHz": 2.05, "highest_NQR_line_MHz": 0.602}}}, "ground_state": {"method": "r²SCAN", "program": "dft", "energy_above_hull_meV_per_atom": 5, "magnetic_order": "none"}, "notes_on_the_results": {"notes": ["Where the asymmetry is near 1, Vzz's sign and axis say little.", "The remaining notes are on the crystal's structure and ground state.", "The crystal lies 5 meV per atom above another structure of this formula, in space group P4_1."]}, "run_times": {"this_property": ["r²SCAN single point with electric field gradients (44 atoms, 60 k-points): 15 s on 16 vCPUs (AMD EPYC)."]}}